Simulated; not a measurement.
{"material": "amorphous SiO₂/largely crystalline HfO₂ with an oxide layer of 50% Ca and 50% La, at 3.6×10¹⁴ cations/cm²", "family": "thinner and thicker dipole layers between amorphous silica and largely crystalline hafnia", "design": {"dopant": "Ca", "codopant": "La", "share": 50, "cations": 4}, "added_cations_1e14_per_cm2": {"Ca": 1.81, "La": 1.81}, "method": "Learned potentials made this structure. NEP89 quenched the two films, and PET-MAD relaxed them, and then, with every mass set to 25 u, melted the middle of the stack at 5000 K, held it at 3200 K for 4.5 ps, cooled it to 1400 K in 9 ps and then to 100 K, and relaxed it. r²SCAN at 500 eV (PAW, Γ point, dipole correction) then relaxed it for up to 12 steps, towards 0.12 eV/Å. Atoms tagged 0 stayed where the potentials put them, and those tagged 2 moved as one body. The undoped stacks' and crystalline oxides' values were calculated beforehand in the DFT code, with the same PAW files. A threshold shift is the vacuum step of a blank, which is the same stack with a layer of HfO₂, less this stack's. The blank's layer has as many cations as this one. What HSE06 adds to the blank is taken from a blank with eight. No cell was tested for whether bonds still join the silica to the hafnia.", "check_against_measurements": "At this dose the method failed its check. With La, Al and Y, mean shifts from the blank were 0.165 V off, where predicting no shift gives 0.166, though the three came out in the measured order. From the stack with no layer, which wasn't the check's zero, they were 0.05 V off. The measured values were interpolated or scaled from other doses, and the other elements and quantities are unchecked at this one. No measured shift was compared for Ca. Measured with La alone, in other stacks: −55 mV for each 10¹⁴/cm² (Suarez-Segovia et al., IEEE Electron Device Letters), and −0.35 V from a cap of unknown dose (Sato et al., VLSI Symposium 2008).", "limits": "There is no silicon channel, gate metal or fixed charge, and the layer was put at the interface by hand. The potentials have no explicit long-range electrostatics. PET-MAD's energies favour large dipoles more than r²SCAN's do, so it probably exaggerates differences between layers. The slab's free faces can set its gap. The melt's height is fixed by an assumed volume for each oxide, which the added thickness mostly repeats.", "note": "This is one small glass. Its step scatters from glass to glass by 0.6 to 1.2 V, depending on the layer, so only the mean of many is a prediction. A state's shares are as the DFT code divides it among the atoms, and another division would give other shares.", "zero_of_the_shifts": "The blank only adds HfO₂ to HfO₂, which should shift nothing, yet its vacuum step lies 0.21 ± 0.05 V from that of the stack with no layer, for an unknown cause. So the zero of these shifts is unsure by about that much, and those from the blank were mostly more negative than the measured ones.", "threshold_shift_of_all_cells_V": {"mean": -0.35, "standard_error": 0.078, "cells": 127, "mean_from_the_stack_with_no_layer": -0.136}, "r2SCAN": {"vacuum_step_hafnia_less_silica_eV": -1.674, "slab_gap_eV": 4.026, "highest_filled_state_shares": {"O": 0.93, "Si": 0.02, "Hf": 0.03, "Ca": 0.01, "La": 0.01}, "lowest_empty_state_shares": {"O": 0.39, "Si": 0.0, "Hf": 0.61, "Ca": 0.0, "La": 0.0}, "threshold_shift_V": -0.118, "largest_force_left_eV_per_angstrom": 0.053, "dopants": {"Ca": {"effective_coordination_number": 4.62, "oxygen_bond_angstrom": 2.303, "share_of_its_oxygens_on_Si": 0.36, "share_of_its_oxygens_on_Hf": 0.73}, "La": {"effective_coordination_number": 3.9, "oxygen_bond_angstrom": 2.367, "share_of_its_oxygens_on_Si": 0.22, "share_of_its_oxygens_on_Hf": 0.78}}, "Si_O_Si_bridges": 45, "oxygens_on_one_Si": 6, "O_O_bonds": 0}, "structure_from_the_learned_potentials": {"cell_angstrom": [10.5, 10.5, 28.0], "elements": "O Si O O O O O O O O O O O Si Si Si O O Si Si O O O O Si Si O Si Si O Si O Si O O O O Si O Si Si O O O Si O O O O O Si O O O O O O O Si O Si O Si O O Si Si Si Si O O O O Hf O O O Hf O O O Hf O O Hf O O Hf Hf O O Hf O O O O Hf O O O O Hf Hf O Hf O Hf Hf O Hf O O O Hf O O Hf O O Hf O O O Hf Hf O Hf O O O O Hf Hf O O Hf O O O O O Hf O O O O Ca La O O La O Ca", "tags": "100110001110111100110010000011100110110001111101011010011110000111001100121121222111221122211111122121222221211212221121221121112212211221112221111111111", "positions_angstrom": [[7.553, 9.83, 12.434], [8.002, 7.991, 6.138], [7.133, 3.147, 7.509], [7.906, 6.589, 9.601], [2.541, 6.474, 11.094], [8.863, 3.274, 5.601], [6.727, 7.056, 5.751], [1.797, 2.548, 8.588], [10.449, 7.909, 14.671], [4.246, 4.711, 12.759], [3.524, 4.166, 10.39], [3.029, 1.208, 6.674], [9.418, 4.618, 18.139], [5.934, 9.914, 12.177], [10.327, 3.979, 11.148], [4.08, 8.265, 13.84], [7.755, 9.486, 5.476], [6.931, 1.698, 5.252], [4.86, 4.461, 11.293], [2.419, 8.049, 11.388], [6.109, 5.636, 7.884], [7.339, 0.576, 7.612], [0.15, 2.448, 10.638], [2.779, 5.827, 8.49], [5.842, 5.8, 6.297], [6.678, 1.872, 8.379], [9.803, 2.257, 8.057], [6.895, 0.259, 6.054], [4.754, 9.106, 9.592], [4.14, 9.245, 15.113], [4.754, 5.236, 14.208], [10.271, 7.116, 8.269], [10.006, 3.238, 6.738], [0.537, 0.242, 9.351], [6.044, 3.361, 11.483], [5.298, 10.439, 6.056], [5.638, 5.68, 10.563], [7.546, 2.886, 11.114], [10.113, 4.796, 7.184], [2.876, 5.554, 6.89], [8.895, 7.682, 8.927], [7.31, 1.925, 9.841], [8.664, 4.037, 10.859], [5.715, 9.991, 10.557], [10.453, 9.715, 10.469], [0.065, 4.254, 12.686], [8.03, 8.326, 7.722], [0.814, 4.847, 10.139], [1.516, 6.285, 6.305], [5.349, 0.645, 12.989], [8.718, 0.42, 12.643], [4.183, 9.732, 8.221], [8.146, 1.948, 12.339], [0.881, 2.665, 6.089], [4.234, 6.1, 6.166], [9.194, 8.876, 9.943], [5.316, 8.511, 12.808], [3.476, 8.831, 10.506], [2.379, 5.281, 9.986], [3.01, 3.944, 6.696], [10.464, 6.344, 6.845], [6.355, 4.455, 5.482], [4.367, 0.51, 7.259], [3.959, 4.337, 15.348], [9.977, 0.071, 11.733], [6.314, 6.401, 9.298], [2.219, 2.569, 7.008], [7.271, 3.165, 5.896], [0.434, 1.862, 9.173], [5.561, 7.806, 9.15], [9.401, 7.14, 5.839], [5.075, 1.674, 8.162], [8.136, 9.888, 19.048], [9.226, 10.262, 22.32], [7.319, 2.953, 15.244], [10.115, 10.32, 17.117], [5.726, 8.799, 20.927], [9.164, 6.511, 18.556], [2.226, 1.022, 20.74], [2.226, 3.547, 20.928], [7.476, 1.056, 22.696], [5.666, 6.359, 18.549], [2.061, 2.361, 16.942], [7.025, 5.349, 17.418], [7.475, 7.68, 21.216], [3.974, 6.307, 22.688], [3.989, 6.711, 14.362], [0.349, 3.536, 17.197], [2.226, 10.264, 22.321], [3.977, 9.114, 22.748], [9.224, 1.016, 20.737], [5.659, 1.144, 18.548], [9.279, 0.514, 14.161], [7.479, 2.311, 19.036], [3.987, 7.585, 19.06], [7.391, 7.395, 19.128], [7.529, 3.42, 17.135], [3.976, 1.056, 22.692], [2.226, 8.797, 20.929], [6.304, 5.398, 14.284], [5.726, 6.273, 20.735], [2.323, 6.528, 18.505], [3.976, 2.432, 21.221], [9.226, 3.542, 20.932], [5.726, 5.016, 22.317], [7.473, 3.866, 22.747], [3.974, 7.683, 21.218], [9.515, 9.425, 15.487], [7.475, 9.114, 22.743], [3.9, 9.024, 17.178], [3.869, 2.214, 19.091], [0.477, 3.863, 22.747], [5.561, 2.848, 17.226], [5.727, 10.265, 22.32], [9.227, 8.793, 20.929], [0.473, 6.304, 22.697], [9.126, 0.95, 18.481], [2.538, 7.41, 16.743], [9.229, 6.266, 20.736], [2.267, 1.039, 18.512], [2.22, 6.271, 20.738], [3.976, 3.866, 22.746], [0.453, 1.998, 19.005], [7.2, 9.063, 17.561], [0.475, 7.677, 21.222], [1.863, 4.866, 17.525], [3.678, 3.615, 17.184], [0.477, 7.223, 19.032], [0.476, 9.113, 22.748], [7.475, 6.307, 22.688], [0.083, 4.437, 15.484], [2.225, 5.015, 22.32], [7.475, 2.429, 21.222], [2.315, 9.66, 18.233], [8.85, 7.705, 16.99], [0.476, 2.428, 21.221], [5.726, 3.548, 20.926], [5.448, 9.652, 18.459], [2.663, 8.317, 12.985], [9.272, 2.332, 16.872], [5.728, 1.022, 20.739], [9.226, 5.014, 22.32], [0.474, 1.054, 22.692], [7.52, 9.21, 15.475], [5.669, 7.634, 16.972], [4.134, 5.081, 18.456], [7.32, 6.849, 15.408], [5.849, 1.135, 15.122], [7.107, 0.675, 17.118], [0.982, 8.607, 10.992], [1.384, 6.268, 14.837], [4.135, 0.666, 17.044], [9.344, 3.031, 14.195]]}, "structure_after_r2SCAN": {"cell_angstrom": [10.5, 10.5, 28.0], "elements": "O Si O O O O O O O O O O O Si Si Si O O Si Si O O O O Si Si O Si Si O Si O Si O O O O Si O Si Si O O O Si O O O O O Si O O O O O O O Si O Si O Si O O Si Si Si Si O O O O Hf O O O Hf O O O Hf O O Hf O O Hf Hf O O Hf O O O O Hf O O O O Hf Hf O Hf O Hf Hf O Hf O O O Hf O O Hf O O Hf O O O Hf Hf O Hf O O O O Hf Hf O O Hf O O O O O Hf O O O O Ca La O O La O Ca", "tags": "100110001110111100110010000011100110110001111101011010011110000111001100121121222111221122211111122121222221211212221121221121112212211221112221111111111", "positions_angstrom": [[7.538, 9.945, 12.457], [8.002, 7.991, 6.138], [7.133, 3.147, 7.509], [7.913, 6.583, 9.595], [2.503, 6.511, 11.094], [8.863, 3.274, 5.601], [6.727, 7.056, 5.751], [1.797, 2.548, 8.588], [10.356, 8.088, 14.705], [4.264, 4.852, 12.778], [3.507, 4.207, 10.439], [3.029, 1.208, 6.674], [9.338, 4.925, 18.111], [5.922, 10.052, 12.201], [10.308, 4.01, 11.11], [4.001, 8.459, 13.839], [7.755, 9.486, 5.476], [6.931, 1.698, 5.252], [4.853, 4.544, 11.308], [2.395, 8.091, 11.358], [6.109, 5.636, 7.884], [7.339, 0.576, 7.612], [0.14, 2.477, 10.625], [2.779, 5.827, 8.49], [5.842, 5.8, 6.297], [6.678, 1.872, 8.379], [9.803, 2.257, 8.057], [6.895, 0.259, 6.054], [4.773, 9.139, 9.6], [3.978, 9.497, 15.064], [4.691, 5.43, 14.232], [10.271, 7.116, 8.269], [10.006, 3.238, 6.738], [0.518, 0.256, 9.344], [6.047, 3.455, 11.499], [5.298, 10.439, 6.056], [5.606, 5.751, 10.547], [7.533, 2.953, 11.096], [10.113, 4.796, 7.184], [2.876, 5.554, 6.89], [8.895, 7.682, 8.927], [7.276, 1.956, 9.854], [8.655, 4.081, 10.792], [5.686, 10.06, 10.58], [10.417, 9.745, 10.463], [0.031, 4.291, 12.646], [8.03, 8.326, 7.722], [0.807, 4.87, 10.108], [1.516, 6.285, 6.305], [5.354, 0.818, 12.967], [8.717, 0.522, 12.65], [4.183, 9.732, 8.221], [8.15, 2.043, 12.334], [0.881, 2.665, 6.089], [4.234, 6.1, 6.166], [9.17, 8.884, 9.942], [5.283, 8.673, 12.867], [3.485, 8.823, 10.484], [2.368, 5.309, 9.992], [3.01, 3.944, 6.696], [10.464, 6.344, 6.845], [6.355, 4.455, 5.482], [4.367, 0.51, 7.259], [3.864, 4.536, 15.346], [9.945, 0.116, 11.719], [6.319, 6.437, 9.282], [2.219, 2.569, 7.008], [7.271, 3.165, 5.896], [0.431, 1.872, 9.171], [5.618, 7.868, 9.142], [9.401, 7.14, 5.839], [5.075, 1.674, 8.162], [7.51, 10.618, 19.203], [9.126, 10.678, 22.306], [7.298, 3.245, 15.222], [9.486, 10.347, 17.356], [5.626, 9.214, 20.913], [9.035, 6.806, 18.538], [2.126, 1.437, 20.726], [2.127, 3.962, 20.914], [7.377, 1.471, 22.682], [5.573, 6.778, 18.545], [1.985, 2.688, 16.966], [6.965, 5.704, 17.54], [7.375, 8.096, 21.202], [3.874, 6.722, 22.674], [3.946, 6.909, 14.391], [0.27, 3.827, 17.206], [2.126, 10.679, 22.307], [3.877, 9.53, 22.734], [9.124, 1.432, 20.723], [5.65, 1.422, 18.54], [9.313, 0.657, 14.158], [7.397, 2.754, 19.004], [3.856, 7.972, 19.041], [7.329, 7.867, 19.115], [7.456, 3.776, 17.104], [3.876, 1.472, 22.678], [2.126, 9.212, 20.915], [6.234, 5.583, 14.379], [5.627, 6.688, 20.721], [2.215, 6.866, 18.495], [3.876, 2.847, 21.207], [9.126, 3.957, 20.918], [5.626, 5.431, 22.303], [7.373, 4.282, 22.733], [3.875, 8.098, 21.204], [9.402, 9.589, 15.514], [7.375, 9.53, 22.729], [3.768, 9.378, 17.128], [3.816, 2.594, 19.081], [0.377, 4.279, 22.733], [5.505, 3.209, 17.225], [5.627, 10.68, 22.306], [9.128, 9.209, 20.915], [0.373, 6.72, 22.683], [8.959, 1.334, 18.568], [2.441, 7.718, 16.73], [9.13, 6.681, 20.722], [2.216, 1.393, 18.524], [2.12, 6.686, 20.724], [3.877, 4.281, 22.732], [0.365, 2.325, 19.0], [7.166, 9.456, 17.574], [0.376, 8.092, 21.208], [1.758, 5.192, 17.519], [3.621, 3.934, 17.246], [0.354, 7.546, 19.002], [0.377, 9.528, 22.734], [7.376, 6.723, 22.674], [0.011, 4.646, 15.458], [2.126, 5.43, 22.306], [7.375, 2.844, 21.208], [2.126, 10.038, 18.114], [8.729, 7.906, 16.936], [0.376, 2.844, 21.207], [5.626, 3.964, 20.912], [5.3, 9.95, 18.374], [2.613, 8.428, 12.948], [9.198, 2.587, 16.915], [5.629, 1.438, 20.725], [9.126, 5.429, 22.306], [0.374, 1.469, 22.678], [7.455, 9.468, 15.437], [5.62, 7.997, 16.947], [4.055, 5.482, 18.422], [7.15, 7.176, 15.39], [5.658, 1.587, 15.072], [6.932, 1.018, 16.982], [0.962, 8.645, 10.961], [1.332, 6.475, 14.89], [4.021, 1.023, 17.043], [9.326, 3.171, 14.198]]}, "run_times": ["melt and quench of 2 cells with the learned potential PET-MAD, 64 runs (153 atoms): 2,078 to 5,791 s each on 4 vCPUs (AMD EPYC, Intel Xeon).", "r²SCAN relaxation, 127 runs (153 atoms): 92 to 796 s each on 16 vCPUs (AMD EPYC, Intel Xeon).", "HSE06 single point, 4 runs (153 atoms): 467 to 1,190 s each on 16 vCPUs (AMD EPYC, Intel Xeon)."]}